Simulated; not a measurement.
{"formula": "TlAgSnF6", "space_group": "P312", "property": "relaxed structure and formation energy", "method": {"name": "r²SCAN", "program": "our DFT code", "known_error": "On oxides and halides in our tests, it missed measured formation enthalpies by 0.07 eV per atom and volumes by 1% on average. Its competing phases and elements may have used any of our builds. Put on one zero, their energies agreed within 0.13 meV per atom in nine of ten, but about one magnetic run in fifty ended in another state."}, "notes": ["A learned potential took the relaxation's first steps, and DFT finished it. No distortion of lower symmetry was looked for, except any that an order of spins or orbitals brings, so the crystal may be unstable against one.", "The values with spin–orbit coupling rest on a further run, with no atom moved. All the others leave it out. In our tests on six compounds, our DFT code and VASP differed by 0.01 eV per atom on average in the coupling's effect on the formation energy.", "The hull is built from a list of measured and predicted phases of these elements, in the same method. Most of those were relaxed by a learned potential and then loosely by DFT, which in a few left the potential's cell as it was.", "In our tests the cohesive energies of 22 transition metals missed by 0.4 eV per atom on average, and a compound carries its elements' errors in proportion.", "Without spin–orbit coupling, which lowers free atoms of Tl, Pb, Bi and Po, the cohesive energy is too high.", "The formation energy is relative to hcp Tl, fcc Ag, grey Sn and F₂ molecules.", "Our list of phases has no other structure of this formula, so none was compared.", "r²SCAN puts Cu's and Ag's filled d levels too high, so such a compound's gap is typically 1 to 2 eV too narrow, and can close.", "With spin–orbit coupling a gap in r²SCAN is usually too narrow, so it needn't be nearer the real one than the gap without."], "values": {"formation_energy_eV_per_atom": -2.245, "energy_above_hull_meV_per_atom": 22, "cohesive_energy_eV_per_atom": 3.74, "band_gap_eV": 3.24, "gap_is_direct": false, "least_direct_gap_eV": 3.26, "density_g_per_cm3": 5.24, "volume_Å3_per_atom": 19.19, "magnetic_order": "none", "formation_energy_with_spin_orbit_eV_per_atom": -2.217, "band_gap_with_spin_orbit_eV": 3.09, "least_direct_gap_with_spin_orbit_eV": 3.1, "dimensions_of_bonding": 3, "is_polar": false, "nearest_neighbours_Å": {"Sn–F": 1.98, "Ag–F": 2.46, "Tl–F": 2.78}, "neighbours": {"Tl": "6 F at 2.78 Å [TlF₆ octahedron, angles 82 to 99°]", "Ag": "6 F at 2.46 Å", "Sn": "6 F at 1.98 Å [SnF₆ octahedron]", "F": "1 Sn at 1.98 Å, 1 Ag at 2.46 Å (Sn–F–Ag 103°) and 1 Tl at 2.78 Å"}, "shortest_distances_of_other_pairs_Å": {"Ag–Sn": 3.5}, "lowest_mixture_of_other_formulas": [{"formula": "Ag2SnF6", "space_group": "C2/m", "share_of_atoms": 0.5, "formation_energy_eV_per_atom": -2.068, "structure_is_from": "our own calculations"}, {"formula": "Tl2SnF6", "space_group": "P-3m1", "share_of_atoms": 0.5, "formation_energy_eV_per_atom": -2.465, "structure_is_from": "the Materials Project"}], "energy_above_that_mixture_meV_per_atom": 22}, "structure": {"cell": {"a": 6.058, "c": 5.433}, "sites": [["Tl", "1a", 0, 0, 0], ["Ag", "1d", "1/3", "2/3", 0.5], ["Sn", "1f", "2/3", "1/3", 0.5], ["F", "6l", 0.4016, 0.0587, 0.7053]], "relaxed_in": "r²SCAN", "before_relaxation": {"source": "a calculated one from the Alexandria database", "space_group": "P312", "cell": {"a": 6.174, "c": 5.488}, "sites": [["Tl", "1a", 0, 0, 0], ["Ag", "1d", "1/3", "2/3", 0.5], ["Sn", "1f", "2/3", "1/3", 0.5], ["F", "6l", 0.4016, 0.059, 0.7061]]}}, "notes_on_the_results": {"notes": ["Through its 6 F, Tl shares corners with 6 Ag and 6 Sn. Through its 6 F, Ag shares edges with 3 Sn, and corners with 6 Tl. Through its 6 F, Sn shares edges with 3 Ag, and corners with 6 Tl.", "The relaxed crystal is itself among the listed phases, one from Alexandria.", "No moments survive from a start with parallel spins.", "The band gap is indirect, from a point near k = (0.66, −0.32, 0.26) to A. The least direct gap lies at A. Here k is in the reciprocal axes of the conventional cell."]}, "run_times": {"relaxation_and_ground_state": ["The learned potential PET-MAD, first guess at the structure, which DFT may not use (9 atoms): 13 s on 4 vCPUs (Intel Xeon).", "Our DFT code, r²SCAN single point, 2 runs (9 atoms, 4×4×4 k-mesh): 6 s and 9 s (spin-polarised) on 4 vCPUs.", "Our DFT code, r²SCAN relaxation (9 atoms, 4×4×4 k-mesh, 7 steps): 16 s on 4 vCPUs (AMD EPYC).", "Our DFT code, r²SCAN relaxation (9 atoms, 252 k-points, 2 steps): 9 s on 16 vCPUs (AMD EPYC).", "Our DFT code, r²SCAN single point with band energies, 2 runs (9 atoms, 80 k-points): 11 s (bands at 27 k-points) and 25 s (bands at 68 k-points) on 4 vCPUs.", "Our DFT code, r²SCAN+SOC single point with band energies (9 atoms, 4×4×4 k-mesh, bands at 11 k-points): 19 s on 4 vCPUs (Intel Xeon).", "Our DFT code, r²SCAN+SOC single point with band energies (9 atoms, 4×4×4 k-mesh, with a search for the band edges over many further k-points): 9 s on 16 vCPUs (AMD EPYC).", "Together these used 11 vCPU-minutes."]}}